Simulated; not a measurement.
{"formula": "C14H15ClN2O", "space_group": "P-1", "property": "band gap", "method": {"name": "HSE06, without phonons or spin–orbit coupling, but for the values that name the coupling", "program": "dft", "known_error": ""}, "notes": ["Coordinates of k are in the reciprocal axes of the conventional cell."], "structure": {"cell": {"a": 6.884, "b": 9.639, "c": 10.243, "alpha": 97.98, "beta": 100.22, "gamma": 112.97}, "sites": [["C", "2i", 0.0434, 0.1996, 0.0772], ["C", "2i", 0.087, 0.3465, 0.0507], ["C", "2i", 0.0809, 0.1827, 0.2091], ["C", "2i", 0.157, 0.4735, 0.1559], ["C", "2i", 0.1559, 0.3112, 0.3199], ["C", "2i", 0.1858, 0.4564, 0.2911], ["C", "2i", 0.2004, 0.3002, 0.4597], ["C", "2i", 0.2568, 0.4354, 0.5646], ["C", "2i", 0.2764, 0.5754, 0.5269], ["C", "2i", 0.2956, 0.4359, 0.7046], ["C", "2i", 0.333, 0.7102, 0.6265], ["C", "2i", 0.3524, 0.5685, 0.8013], ["C", "2i", 0.3719, 0.7063, 0.7618], ["C", "2i", 0.4115, 0.1382, 0.8805], ["H", "2i", -0.0197, 0.1009, -0.0083], ["H", "2i", 0.0639, 0.357, 0.9457], ["H", "2i", 0.0509, 0.0692, 0.228], ["H", "2i", 0.1907, 0.588, 0.1386], ["H", "2i", 0.1713, 0.0774, 0.4188], ["H", "2i", 0.2309, 0.1608, 0.589], ["H", "2i", 0.2467, 0.6823, 0.3684], ["H", "2i", 0.2801, 0.3304, 0.7364], ["H", "2i", 0.3472, 0.8156, 0.5945], ["H", "2i", 0.3291, 0.2089, 0.9119], ["H", "2i", 0.3833, 0.5669, 0.9084], ["H", "2i", 0.3557, 0.0352, 0.9227], ["H", "2i", 0.4174, 0.811, 0.8382], ["H", "2i", 0.4123, 0.7962, 0.0766], ["H", "2i", 0.488, 0.0914, 0.7113], ["O", "2i", 0.3594, 0.0976, 0.7361], ["N", "2i", 0.1915, 0.1698, 0.4908], ["N", "2i", 0.2442, 0.5817, 0.3936], ["Cl", "2i", 0.1995, 0.8717, 0.3024]], "relaxed_in": "r²SCAN+rVV10", "starting_structure": "a measured one from the Crystallography Open Database"}, "values": {"band_gap_eV": 2.86, "gap_type": "indirect", "valence_top_at": "zone-boundary point k = (0, 0.5, −0.5)", "conduction_bottom_at": "zone-boundary point k = (0, 0.5, 0)", "least_direct_gap_eV": 2.89, "least_direct_gap_at": "zone-boundary point k = (0, 0.5, −0.5)", "band_gap_with_spin_orbit_eV": 2.86}, "ground_state": {"method": "r²SCAN+rVV10", "program": "dft", "energy_above_hull_meV_per_atom": 148, "band_gap_eV": 2.26, "magnetic_order": "none"}, "notes_on_the_results": {"notes": ["Spin–orbit coupling doesn't change the gap in r²SCAN on this structure, and so is taken not to change HSE06's.", "The remaining notes are on the crystal's structure and ground state.", "Its volume ends 8% smaller than in the measured structure from which it began. The calculation leaves out thermal and zero-point expansion."]}, "run_times": {"this_property": ["HSE06 single point with band energies (66 atoms, 18 k-points, bands at 6 k-points): 55 s on 32 vCPUs (Intel Xeon).", "r²SCAN single point, 2 runs (66 atoms): 5 s (18 k-points) and 24 s (72 k-points) on 16 vCPUs.", "r²SCAN single point with band energies, 2 runs (66 atoms, 18 k-points): 8 s (bands at 15 k-points) and 15 s (bands at 53 k-points) on 16 vCPUs (AMD EPYC).", "r²SCAN+SOC single point with band energies (66 atoms, 18 k-points, with a search for the band edges over many further k-points): 27 s on 16 vCPUs (AMD EPYC).", "Together these used 50 vCPU-minutes.", "Of these, the runs added for a study of the band edges with spin–orbit coupling (methods run: r²SCAN, r²SCAN+SOC) used 21 vCPU-minutes.", "A calculation may also rest on runs that weren't added for it."]}}